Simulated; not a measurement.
{"material": "amorphous SiO₂/largely crystalline HfO₂ with an oxide layer of 50% Li and 50% Lu", "family": "dipole layers between amorphous silica and largely crystalline hafnia", "design": {"dopant": "Li", "codopant": "Lu", "share": 50}, "added_cations_1e14_per_cm2": {"Li": 3.63, "Lu": 3.63}, "method": "Learned potentials made this structure. NEP89 quenched the two films, and PET-MAD relaxed them, and then, with every mass set to 25 u, melted the middle of the stack at 5000 K, held it at 3200 K for 4.5 ps, cooled it to 1400 K in 9 ps and then to 100 K, and relaxed it. r²SCAN at 500 eV (PAW, Γ point, dipole correction) then relaxed it for up to 12 steps, towards 0.12 eV/Å. Atoms tagged 0 stayed where the potentials put them, and those tagged 2 moved as one body. The undoped stacks' and crystalline oxides' values were calculated beforehand in the DFT code, with the same PAW files. A threshold shift is the vacuum step of a blank, which is the same stack with a layer of HfO₂, less this stack's.", "check_against_measurements": "This method missed its check: for six elements, differences between mean shifts were 0.32 V off, where 0.25 was allowed and predicting no change gives 0.44. That supports a large change's direction, and not its size. The other quantities are unchecked. No measured shift was compared for Li. No measured shift was compared for Lu.", "limits": "There is no silicon channel, gate metal or fixed charge, and the layer was put at the interface by hand. The potentials have no explicit long-range electrostatics. PET-MAD's energies favour large dipoles more than r²SCAN's do, so it probably exaggerates differences between layers. The slab's free faces can set its gap. The melt's height is fixed by an assumed volume for each oxide, which the added thickness mostly repeats.", "note": "This is one small glass. Its step scatters from glass to glass by 0.6 to 1.2 V, depending on the layer, so only the mean of many is a prediction. A state's shares are as the DFT code divides it among the atoms, and another division would give other shares.", "zero_of_the_shifts": "The blank only adds HfO₂ to HfO₂, which should shift nothing, yet its vacuum step lies 0.26 ± 0.05 V from that of the stack with no layer, for an unknown cause. So the zero of these shifts is unsure by about that much, and those from the blank were mostly more negative than the measured ones.", "threshold_shift_of_all_cells_V": {"mean": -0.632, "standard_error": 0.084, "cells": 128, "mean_from_the_stack_with_no_layer": -0.367}, "r2SCAN": {"vacuum_step_hafnia_less_silica_eV": -2.195, "slab_gap_eV": 3.462, "highest_filled_state_shares": {"O": 0.93, "Si": 0.02, "Hf": 0.01, "Li": 0.0, "Lu": 0.04}, "lowest_empty_state_shares": {"O": 0.4, "Si": 0.0, "Hf": 0.6, "Li": 0.0, "Lu": 0.0}, "threshold_shift_V": 0.492, "largest_force_left_eV_per_angstrom": 0.412, "dopants": {"Li": {"effective_coordination_number": 3.16, "oxygen_bond_angstrom": 1.956, "share_of_its_oxygens_on_Si": 0.77, "share_of_its_oxygens_on_Hf": 0.54}, "Lu": {"effective_coordination_number": 4.87, "oxygen_bond_angstrom": 2.179, "share_of_its_oxygens_on_Si": 0.78, "share_of_its_oxygens_on_Hf": 0.56}}, "Si_O_Si_bridges": 38, "oxygens_on_one_Si": 20, "O_O_bonds": 0}, "structure_from_the_learned_potentials": {"cell_angstrom": [10.5, 10.5, 28.0], "elements": "O O O O O Si Si Si Si O Si Si O O O O O O O O Si Si O O Si Si O O O O Si O O Si Si O O Si O O Si Si Si Si O Si O O O O O O Si Si O O O Si O O O O O Si O O O O O Si O O Hf O Hf Hf Hf Hf O O O O O O O O O O O Hf O O O O O O O O O O O O O O Hf Hf Hf O O O O O Hf Hf Hf O O O O O Hf Hf Hf Hf Hf Hf O Hf O Hf Hf O O O O O Hf Hf O O Hf O O O Li Lu O O Lu O Lu Li Lu O O Li O O O Li", "tags": "0110100111100100111001010110001111000011111110111000011100000000001110012211112111212112212221211212122112122121212112121221222211221111212221121111111111111111", "positions_angstrom": [[1.5, 6.109, 8.519], [9.391, 2.729, 18.494], [8.264, 9.146, 11.768], [9.453, 1.032, 5.192], [6.979, 5.244, 13.362], [4.208, 8.184, 6.197], [9.647, 2.476, 5.987], [10.299, 4.026, 11.027], [9.051, 0.056, 11.314], [5.036, 3.894, 15.928], [8.168, 4.818, 9.347], [3.072, 6.487, 8.386], [7.533, 4.379, 7.888], [9.567, 5.197, 14.974], [8.498, 3.562, 5.574], [2.8, 2.696, 7.511], [2.3, 1.509, 9.851], [8.197, 1.258, 12.11], [5.027, 5.734, 11.992], [9.347, 2.106, 7.55], [7.524, 4.675, 6.302], [9.942, 5.6, 13.45], [7.769, 8.031, 7.631], [2.29, 1.134, 12.602], [6.704, 9.218, 7.661], [0.088, 6.821, 8.88], [6.315, 3.171, 11.927], [3.265, 4.152, 5.427], [8.193, 6.123, 5.918], [9.105, 8.671, 5.391], [2.072, 2.183, 11.345], [5.706, 0.996, 13.288], [9.067, 0.409, 9.718], [6.556, 1.572, 12.034], [9.963, 10.041, 5.704], [0.976, 9.902, 5.184], [5.645, 8.907, 6.476], [2.952, 1.328, 8.376], [4.187, 9.77, 10.893], [0.764, 7.69, 15.421], [6.374, 4.783, 11.934], [3.575, 4.37, 15.385], [8.204, 8.308, 13.182], [10.29, 9.018, 15.47], [0.847, 5.163, 10.729], [2.338, 2.895, 5.955], [9.042, 8.955, 14.412], [3.561, 6.681, 9.914], [6.98, 5.221, 10.431], [3.351, 7.867, 7.55], [0.69, 3.065, 5.822], [9.98, 10.101, 7.326], [4.397, 5.188, 6.065], [5.173, 10.42, 9.835], [5.936, 9.16, 9.099], [2.938, 3.499, 11.604], [5.934, 4.643, 5.862], [2.359, 10.478, 5.799], [3.961, 5.355, 7.633], [3.424, 9.337, 5.377], [2.252, 0.192, 7.431], [2.692, 1.472, 5.204], [4.458, 0.77, 8.64], [8.807, 7.499, 6.524], [10.143, 7.243, 7.387], [4.354, 6.725, 5.45], [0.394, 7.995, 9.916], [9.187, 6.056, 9.296], [6.192, 0.906, 10.605], [9.003, 0.622, 8.107], [7.481, 0.161, 7.678], [10.492, 10.278, 11.913], [3.967, 4.965, 22.387], [5.117, 3.214, 22.812], [3.83, 8.17, 18.939], [1.628, 1.408, 14.614], [9.206, 4.96, 18.885], [5.566, 6.536, 14.093], [10.367, 3.224, 22.816], [0.659, 1.962, 16.552], [9.374, 6.926, 18.971], [0.583, 10.172, 19.17], [2.675, 3.222, 22.763], [7.638, 4.934, 17.766], [5.438, 4.965, 20.998], [6.36, 2.869, 19.153], [5.261, 6.762, 18.906], [5.437, 8.467, 20.995], [10.364, 10.223, 22.811], [2.733, 7.248, 15.447], [7.922, 10.221, 22.761], [7.964, 8.471, 20.804], [5.438, 1.468, 20.993], [2.785, 1.449, 17.955], [2.672, 10.218, 22.758], [0.702, 10.219, 14.993], [2.039, 6.769, 19.17], [2.716, 1.474, 20.803], [8.086, 2.31, 16.196], [2.715, 8.472, 20.799], [9.138, 6.974, 12.867], [5.114, 10.217, 22.808], [5.112, 6.715, 22.811], [3.413, 0.38, 14.882], [9.418, 8.953, 18.908], [1.303, 10.224, 21.285], [4.506, 1.509, 18.809], [7.966, 4.97, 20.806], [10.363, 6.72, 22.812], [9.484, 4.399, 12.423], [7.92, 6.724, 22.761], [4.082, 8.06, 14.271], [6.556, 3.218, 21.286], [7.64, 1.719, 18.074], [1.306, 3.224, 21.287], [0.03, 2.66, 14.309], [5.564, 6.396, 16.059], [7.967, 1.473, 20.805], [4.54, 10.055, 19.178], [7.924, 3.221, 22.763], [2.274, 4.924, 18.491], [3.965, 8.466, 22.384], [9.215, 8.47, 22.389], [5.667, 5.175, 17.623], [6.552, 6.717, 21.287], [9.218, 4.97, 22.39], [2.671, 6.722, 22.754], [3.97, 1.467, 22.387], [3.223, 8.142, 17.092], [9.75, 3.349, 15.996], [6.554, 10.219, 21.286], [0.187, 8.472, 20.999], [5.679, 1.258, 17.219], [1.348, 3.329, 19.271], [2.703, 5.312, 16.451], [2.971, 2.965, 14.951], [9.219, 1.473, 22.39], [0.881, 1.566, 18.432], [0.188, 1.476, 21.0], [2.716, 4.967, 20.801], [1.301, 6.721, 21.283], [4.069, 4.111, 18.439], [3.617, 5.512, 14.215], [0.186, 4.971, 20.997], [9.549, 2.408, 12.831], [3.687, 9.806, 12.972], [0.458, 2.57, 11.362], [9.692, 9.005, 16.965], [4.968, 1.698, 15.233], [6.686, 8.079, 13.546], [0.429, 8.192, 11.945], [10.222, 6.35, 16.358], [2.714, 5.584, 11.814], [7.974, 10.328, 18.731], [0.163, 4.865, 17.482], [5.378, 6.725, 10.331], [2.437, 8.208, 12.199], [0.978, 6.065, 13.222], [9.086, 3.646, 9.985], [2.944, 8.45, 10.398]]}, "structure_after_r2SCAN": {"cell_angstrom": [10.5, 10.5, 28.0], "elements": "O O O O O Si Si Si Si O Si Si O O O O O O O O Si Si O O Si Si O O O O Si O O Si Si O O Si O O Si Si Si Si O Si O O O O O O Si Si O O O Si O O O O O Si O O O O O Si O O Hf O Hf Hf Hf Hf O O O O O O O O O O O Hf O O O O O O O O O O O O O O Hf Hf Hf O O O O O Hf Hf Hf O O O O O Hf Hf Hf Hf Hf Hf O Hf O Hf Hf O O O O O Hf Hf O O Hf O O O Li Lu O O Lu O Lu Li Lu O O Li O O O Li", "tags": "0110100111100100111001010110001111000011111110111000011100000000001110012211112111212112212221211212122112122121212112121221222211221111212221121111111111111111", "positions_angstrom": [[1.5, 6.109, 8.519], [9.279, 2.592, 18.136], [8.295, 9.083, 11.586], [9.453, 1.032, 5.192], [7.029, 5.167, 13.265], [4.208, 8.184, 6.197], [9.647, 2.476, 5.987], [10.36, 4.025, 10.952], [9.038, 0.038, 11.276], [4.9, 3.826, 15.661], [8.233, 4.815, 9.307], [3.072, 6.487, 8.386], [7.533, 4.379, 7.888], [9.496, 5.21, 14.869], [8.498, 3.562, 5.574], [2.8, 2.696, 7.511], [2.238, 1.421, 9.814], [8.141, 1.193, 12.076], [5.07, 5.637, 11.853], [9.347, 2.106, 7.55], [7.524, 4.675, 6.302], [9.981, 5.593, 13.386], [7.769, 8.031, 7.631], [2.249, 1.056, 12.533], [6.704, 9.218, 7.661], [0.113, 6.857, 8.881], [6.31, 3.099, 11.845], [3.265, 4.152, 5.427], [8.193, 6.123, 5.918], [9.105, 8.671, 5.391], [2.065, 2.104, 11.292], [5.635, 0.914, 13.182], [9.101, 0.435, 9.708], [6.517, 1.504, 11.955], [9.963, 10.041, 5.704], [0.976, 9.902, 5.184], [5.645, 8.907, 6.476], [2.952, 1.328, 8.376], [4.101, 9.697, 10.848], [0.591, 7.908, 14.88], [6.418, 4.714, 11.848], [3.451, 4.322, 15.095], [8.182, 8.31, 13.03], [10.078, 9.092, 15.329], [0.934, 5.137, 10.693], [2.338, 2.895, 5.955], [8.877, 9.18, 14.214], [3.558, 6.679, 9.916], [7.047, 5.17, 10.382], [3.351, 7.867, 7.55], [0.69, 3.065, 5.822], [9.98, 10.101, 7.326], [4.397, 5.188, 6.065], [5.11, 10.343, 9.804], [5.908, 9.11, 9.08], [3.021, 3.374, 11.471], [5.934, 4.643, 5.862], [2.359, 10.478, 5.799], [3.961, 5.355, 7.633], [3.424, 9.337, 5.377], [2.252, 0.192, 7.431], [2.692, 1.472, 5.204], [4.458, 0.77, 8.64], [8.807, 7.499, 6.524], [10.143, 7.243, 7.387], [4.354, 6.725, 5.45], [0.501, 7.999, 9.947], [9.227, 6.082, 9.325], [6.162, 0.802, 10.56], [9.003, 0.622, 8.107], [7.481, 0.161, 7.678], [10.459, 10.322, 11.95], [3.806, 4.831, 22.044], [4.956, 3.08, 22.469], [3.572, 7.984, 18.458], [1.478, 1.397, 14.514], [9.075, 4.852, 18.643], [5.601, 6.463, 13.994], [10.206, 3.09, 22.473], [0.815, 2.406, 16.323], [9.21, 6.783, 18.843], [0.367, 10.036, 18.82], [2.514, 3.088, 22.42], [7.574, 4.778, 17.457], [5.277, 4.832, 20.655], [6.231, 2.852, 18.834], [5.007, 6.584, 18.577], [5.276, 8.333, 20.653], [10.203, 10.089, 22.468], [2.49, 7.168, 14.783], [7.761, 10.087, 22.418], [7.803, 8.337, 20.461], [5.277, 1.335, 20.65], [2.594, 1.148, 17.647], [2.512, 10.085, 22.416], [0.344, 10.475, 15.426], [1.873, 6.625, 18.829], [2.556, 1.34, 20.46], [7.94, 2.208, 15.916], [2.554, 8.339, 20.456], [9.231, 7.018, 12.848], [4.954, 10.084, 22.465], [4.951, 6.582, 22.468], [3.244, 0.315, 14.796], [9.234, 8.805, 18.646], [1.142, 10.09, 20.942], [4.272, 1.316, 18.529], [7.805, 4.836, 20.463], [10.202, 6.586, 22.469], [9.514, 4.453, 12.307], [7.76, 6.59, 22.419], [4.216, 8.001, 14.187], [6.395, 3.084, 20.943], [7.478, 1.621, 17.759], [1.145, 3.09, 20.945], [-0.175, 2.549, 14.132], [5.72, 6.22, 15.91], [7.806, 1.339, 20.462], [4.345, 9.868, 18.816], [7.764, 3.087, 22.42], [2.064, 4.784, 18.078], [3.804, 8.333, 22.041], [9.054, 8.336, 22.046], [5.567, 4.953, 17.415], [6.391, 6.583, 20.944], [9.058, 4.836, 22.047], [2.51, 6.588, 22.412], [3.81, 1.333, 22.044], [2.953, 7.856, 16.63], [9.585, 3.348, 15.777], [6.393, 10.085, 20.943], [0.026, 8.339, 20.656], [5.528, 1.16, 16.989], [1.228, 3.154, 18.944], [2.504, 5.248, 16.06], [2.885, 2.926, 14.572], [9.058, 1.339, 22.048], [0.698, 1.449, 18.039], [0.028, 1.342, 20.657], [2.555, 4.834, 20.458], [1.14, 6.588, 20.94], [3.844, 3.894, 18.056], [3.637, 5.466, 13.933], [0.026, 4.838, 20.654], [9.421, 2.447, 12.643], [3.75, 9.768, 12.969], [0.478, 2.57, 11.332], [9.461, 8.526, 16.715], [4.817, 1.664, 15.056], [6.674, 7.996, 13.311], [0.403, 8.262, 11.984], [10.048, 6.525, 16.244], [2.801, 5.429, 11.704], [7.849, 10.221, 18.366], [0.043, 4.87, 17.279], [5.415, 6.703, 10.273], [2.379, 8.155, 12.461], [1.085, 5.903, 13.299], [9.174, 3.636, 9.891], [2.834, 8.392, 10.449]]}, "run_times": ["melt and quench of 2 cells with the learned potential PET-MAD, 64 runs (160 atoms): 1,886 to 5,383 s each on 4 vCPUs (AMD EPYC, Intel Xeon).", "r²SCAN relaxation, 128 runs (160 atoms): 102 to 1,441 s each on 16 vCPUs (AMD EPYC, Intel Xeon).", "HSE06 single point, 4 runs (160 atoms): 375 to 519 s each on 16 vCPUs (AMD EPYC)."]}